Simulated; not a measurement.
{"series": "The resistivity of foreign atoms between the sites of CoSi", "what_changes": "the foreign element", "about": "These values are gathered from the members' own records, and the series may have further members that aren't given here. A pair of members is compared in the methods that have both. The methods disagree on it if two put it in opposite orders, each by more than any stated margin, and it's otherwise too close to tell if one is within that margin. Signs are counted likewise. A percentage is null where the mean size is within the margin. Agreement between methods doesn't show that they're right.", "quantities": [{"quantity": "the added resistivity in the dilute limit, in µΩ·cm per at.%, as a mean over directions", "methods_and_checks": ["The cold residual resistivity of a lone relaxed defect, by plane-wave PAW DFT, with no spin–orbit coupling. This method passed its lab check on elemental metals. The main method differed from the measured residual resistivities of 67 solutes and vacancies, in 12 elemental metals, by 30% on average, where our limit for passing is 35%. The 6 vacancies were off by a factor of 1.6 on average (5 too high), and the 12 solutes in cobalt by a factor of 1.6 on average (11 too low). The worst was a magnetic solute, too low by a factor of 4.9 in r²SCAN, but within a quarter in three other functionals. The main method differed from 6 less certain values, among them Ru's only two, by a factor of 2.3 on average. We found no measurement for Rh, Ir or a compound."], "members": [{"member": "H", "note": "Its final runs have a smearing of 0.03 eV, in place of our usual 0.1, unless this note says otherwise. Defects add very much in this crystal, as they do in semimetals. The value is only the slope at vanishing concentration, with the pure, cold crystal's Fermi level. A whole at.% would shift and blur the bands, and may add far less, as it may at room temperature. The small cell's value is 32% higher, so the large one's may not have converged. In r²SCAN, PBEsol, RPBE and LAK the program warns that the defect's disturbance fills the supercell.", "r²SCAN": 51.1, "PBEsol": 45.6, "RPBE": 43.8, "LAK": 56.5}, {"member": "B", "note": "Its final runs have a smearing of 0.03 eV, in place of our usual 0.1, unless this note says otherwise. Defects add very much in this crystal, as they do in semimetals. The value is only the slope at vanishing concentration, with the pure, cold crystal's Fermi level. A whole at.% would shift and blur the bands, and may add far less, as it may at room temperature. The small cell's value is 71% higher, so the large one's may not have converged. Its r²SCAN energy of formation is about 0.3 eV lower than in the small cell, and so may not have converged. In r²SCAN, PBEsol, RPBE and LAK the program warns that the defect's disturbance fills the supercell.", "r²SCAN": 756.0, "PBEsol": 617.0, "RPBE": 593.0, "LAK": 930.0}, {"member": "C", "note": "Its final runs have a smearing of 0.03 eV, in place of our usual 0.1, unless this note says otherwise. Defects add very much in this crystal, as they do in semimetals. The value is only the slope at vanishing concentration, with the pure, cold crystal's Fermi level. A whole at.% would shift and blur the bands, and may add far less, as it may at room temperature. The small cell's value is 40% higher, so the large one's may not have converged. In r²SCAN, PBEsol, RPBE and LAK the program warns that the defect's disturbance fills the supercell.", "r²SCAN": 400.0, "PBEsol": 369.0, "RPBE": 362.0, "LAK": 446.0}, {"member": "N", "r²SCAN": 802.0, "PBEsol": 1120.0, "RPBE": 1080.0}, {"member": "O", "r²SCAN": 1100.0, "PBEsol": 810.0, "RPBE": 776.0}, {"member": "F", "r²SCAN": 1450.0, "PBEsol": 1610.0, "RPBE": 896.0}, {"member": "P as an extra atom that has pushed Si off its site", "note": "Its final runs have a smearing of 0.03 eV, in place of our usual 0.1, unless this note says otherwise. Defects add very much in this crystal, as they do in semimetals. The value is only the slope at vanishing concentration, with the pure, cold crystal's Fermi level. A whole at.% would shift and blur the bands, and may add far less, as it may at room temperature. The small cell's value is 33% higher, so the large one's may not have converged. A host atom has moved 2.61 Å from its site, so the method is less reliable for it. Its r²SCAN energy of formation is about 0.6 eV lower than in the small cell, and so may not have converged. In r²SCAN, PBEsol, RPBE and LAK the program warns that the defect's disturbance fills the supercell.", "r²SCAN": 3070.0, "PBEsol": 2370.0, "RPBE": 2330.0, "LAK": 3960.0}, {"member": "S", "note": "Its final runs have a smearing of 0.03 eV, in place of our usual 0.1, unless this note says otherwise. Defects add very much in this crystal, as they do in semimetals. The value is only the slope at vanishing concentration, with the pure, cold crystal's Fermi level. A whole at.% would shift and blur the bands, and may add far less, as it may at room temperature. The small cell's value is 34% higher, so the large one's may not have converged. A host atom has moved 0.82 Å from its site, so the name says only how the defect began, and the method is less reliable for it. Its r²SCAN energy of formation is about 0.4 eV lower than in the small cell, and so may not have converged. In r²SCAN, PBEsol, RPBE and LAK the program warns that the defect's disturbance fills the supercell.", "r²SCAN": 2200.0, "PBEsol": 1770.0, "RPBE": 1720.0, "LAK": 2770.0}, {"member": "Cl", "note": "Its final runs have a smearing of 0.03 eV, in place of our usual 0.1, unless this note says otherwise. Defects add very much in this crystal, as they do in semimetals. The value is only the slope at vanishing concentration, with the pure, cold crystal's Fermi level. A whole at.% would shift and blur the bands, and may add far less, as it may at room temperature. The small cell's value is 39% higher, so the large one's may not have converged. A host atom has moved 0.75 Å from its site, so the name says only how the defect began, and the method is less reliable for it. Its r²SCAN energy of formation is about 0.4 eV lower than in the small cell, and so may not have converged. In r²SCAN, PBEsol, RPBE and LAK the program warns that the defect's disturbance fills the supercell.", "r²SCAN": 1650.0, "PBEsol": 1370.0, "RPBE": 1340.0, "LAK": 1970.0}], "agreement": {"margin": 0.1, "PBEsol against r²SCAN": {"on_each_member's_sign": {"agree": 9, "disagree": 0}, "on_each_pair's_order": {"agree": 34, "disagree": 2}, "mean_difference": -155.0, "mean_absolute_difference_as_percent_of_the_mean_size": 20.5, "mean_absolute_difference_in_changes_between_members_as_percent_of_their_mean_size": 33.4}, "RPBE against r²SCAN": {"on_each_member's_sign": {"agree": 9, "disagree": 0}, "on_each_pair's_order": {"agree": 34, "disagree": 2}, "mean_difference": -260.0, "mean_absolute_difference_as_percent_of_the_mean_size": 25.2, "mean_absolute_difference_in_changes_between_members_as_percent_of_their_mean_size": 33.9}, "LAK against r²SCAN": {"on_each_member's_sign": {"agree": 6, "disagree": 0}, "on_each_pair's_order": {"agree": 15, "disagree": 0}, "mean_difference": 334.0, "mean_absolute_difference_as_percent_of_the_mean_size": 24.7, "mean_absolute_difference_in_changes_between_members_as_percent_of_their_mean_size": 28.7}}}]}